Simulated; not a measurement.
{"formula": "ZrCu5", "space_group": "P6/mmm", "property": "electric field gradients and quadrupole couplings", "method": {"name": "r²SCAN", "program": "dft", "known_error": "In our tests on 74 crystals, 83 quadrupole couplings of various elements lay typically 10% from the measured ones, and within 25% four times in five, though small ones can be far off."}, "notes": ["The gradients are for atoms at rest. Vzz is the tensor's principal value of largest size. A coupling is the size of eQVzz/h, for the isotope's tabulated quadrupole moment Q (Stone, IAEA, INDC(NDS)-0833, 2021). A site's number counts its element's sites in the structure's order."], "caution": "Some of these results are doubtful; see the notes after them.", "structure": {"cell": {"a": 4.818, "c": 4.063}, "sites": [["Zr", "1a", 0, 0, 0], ["Cu", "2c", "1/3", "2/3", 0], ["Cu", "3g", 0.5, 0, 0.5]], "relaxed_in": "r²SCAN", "starting_structure": "a calculated one from the Alexandria database"}, "values": {"sites": {"Zr": {"Vzz_1e21_V_per_m2": 5.97, "asymmetry": 0.0, "isotope": "91Zr", "quadrupole_coupling_size_MHz": 25.4, "highest_NQR_line_MHz": 7.62}, "Cu1": {"Vzz_1e21_V_per_m2": -4.75, "asymmetry": 0.0, "Vzz_axis": "along c", "isotope": "63Cu", "quadrupole_coupling_size_MHz": 25.3, "highest_NQR_line_MHz": 12.6}, "Cu2": {"Vzz_1e21_V_per_m2": 3.67, "asymmetry": 0.22, "Vzz_axis": "at right angles to c", "isotope": "63Cu", "quadrupole_coupling_size_MHz": 19.5, "highest_NQR_line_MHz": 9.83}}}, "ground_state": {"method": "r²SCAN", "program": "dft", "energy_above_hull_meV_per_atom": 77, "magnetic_order": "none"}, "notes_on_the_results": {"notes": ["By Löwdin's projections, Cu1's d orbitals hold 9.71 electrons, and dxy + dx²−y² − (dxz + dyz)/2 − dz² is −0.03, with z along the axis of Vzz; Cu2's d orbitals hold 9.76 electrons, and dxy + dx²−y² − (dxz + dyz)/2 − dz² is 0.00, with z along the axis of Vzz. These counts move charge from anions to cations, so they compare only between sites with like neighbours, and to about 0.03 electron. A positive imbalance makes Vzz more positive, but uneven p orbitals, which aren't counted, often outweigh it.", "At Zr, a coarser mesh of k-points may change the gradient by up to a quarter, or by 0.04 × 10²¹ V/m² where it is small.", "The remaining notes are on the crystal's structure and ground state.", "Another structure of this formula, a measured one (COD 1524372) in space group F-43m, lies 76 meV per atom below the crystal."]}, "run_times": {"this_property": ["r²SCAN single point with electric field gradients, 2 runs (6 atoms): 12 s (2,704 k-points) and 41 s (5,780 k-points) on 4 vCPUs (AMD EPYC).", "r²SCAN single point (6 atoms, 1,200 k-points): 12 s on 4 vCPUs (AMD EPYC).", "Together these used 4.3 vCPU-minutes."]}}